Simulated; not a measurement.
{"formula": "Sr2Bi2O2Se3", "space_group": "C2/m", "property": "point defect", "of": {"defect": "Sn on Bi's site"}, "method": {"name": "HSE06 supercell at one k-point, with the atoms held where r²SCAN left them after a search in PBEsol, and corrected for its size", "program": "VASP 6.6.1, with our DFT code for the band gap and the permittivities, and pydefect 0.10.1 for the correction", "known_error": "Twenty donors' levels were 0.13 eV from measured ones on average, but the eight deeper than 0.1 eV were 0.3 off and the worst 1.2."}, "notes": ["Charges from +1 to −1 were calculated, in a supercell of 54 atoms whose images lie 10.2 Å apart. There, at one mean-value k-point, away from Γ, VASP relaxed nine defect structures with PBEsol, and then, with r²SCAN, the best at each charge that the defect held. A relaxation stops, often at its first step in the second functional, once it is predicted to gain under 4 meV more in the first or 8 meV in the second, and that gain is counted. One that runs out of steps may have up to 50 meV left. The size correction (after Kumagai and Oba) uses a static permittivity of 12 to 83 by axis.", "Only the nearest neighbours are listed, so longer bonds may be left out.", "The remaining notes are on the crystal's structure and ground state.", "Without spin–orbit coupling, the gap in r²SCAN of a compound of Pb, Bi or Po can be far wider than the real one, as it is in PbTe and Bi₂Te₃.", "With spin–orbit coupling a gap in r²SCAN is usually too narrow, so it needn't be nearer the real one than the gap without."], "structure": {"cell": {"a": 13.566, "b": 4.101, "c": 9.581, "beta": 123.17}, "sites": [["Sr", "4i", 0.1069, 0, 0.3977], ["Bi", "4i", 0.3086, 0, 0.8624], ["O", "4i", 0.3126, 0, 0.6479], ["Se", "2a", 0, 0, 0], ["Se", "4i", 0.3714, 0, 0.2858]], "relaxed_in": "r²SCAN", "starting_structure": "a measured one from the Crystallography Open Database"}, "values": {"host_band_gap_eV": 1.69, "stable_charges": [1, -1], "further_charges_may_be_stable": true, "transition_levels": [{"charges": "+1/-1", "above_valence_band_eV": 0.53, "below_conduction_band_eV": 1.16}]}, "ground_state": {"method": "r²SCAN", "program": "our DFT code", "energy_above_hull_meV_per_atom": 0, "magnetic_order": "none"}, "notes_on_the_results": {"notes": ["VASP then ran HSE06 on three of the defect's structures and on the perfect cell, with the atoms held. Those are the states that were stable in r²SCAN or might become so, and the hybrid hasn't tested any other charge. The valence-band top is the perfect cell's highest level, moved by r²SCAN's step from its k-point to the true top, and the gap of 1.7 eV is HSE06's by our DFT code. These values leave out spin–orbit coupling, which narrows the ground state's gap by 0.45 eV.", "As the Fermi level rises through the gap, the defect's charge goes from +1 to −1. (+1/−1) lies 0.53 eV above the valence-band top and 1.16 eV below the conduction-band bottom. It takes more than one electron at once, but there the charge 0 lies 0.09 eV higher, so near that a negative U isn't shown.", "Counting from the valence-band top, the study from r²SCAN's energies, in the same gap, has (+1/−1) at 0.48 eV.", "At a charge of −1, it has 1 O at 2.04 Å and 4 Se at 2.96 to 3.06 Å, where Bi had 1 O at 2.08 Å and 4 Se at 2.90 to 2.99 Å. At a charge of +1, it has 1 O at 2.01 Å and 5 Se at 2.71 to 2.88 Å, where Bi had 1 O at 2.08 Å and 4 Se at 2.90 to 2.99 Å, and one Se atom has moved 0.7 Å towards the defect's site.", "The remaining notes are on the crystal's structure and ground state.", "The crystal's relaxation began in space group P2_1/c with 18 atoms in the primitive cell, and ended within 0.03 Å of the higher symmetry of space group C2/m."]}, "run_times": {"this_property": ["Our DFT code, r²SCAN single point (9 atoms, 48 k-points): 8 s on 4 vCPUs (AMD EPYC).", "Our DFT code, HSE06 single point with band energies (9 atoms, 81 k-points, bands at 5 k-points): 2.6 min on 16 vCPUs (AMD EPYC).", "Our DFT code, r²SCAN single point with band energies (9 atoms, 108 k-points, bands at 4 k-points): 24 s on 4 vCPUs (AMD EPYC).", "Our DFT code, r²SCAN DFPT Γ-point phonons, permittivity and Born charges with their ground state (9 atoms, 81 k-points, 375-point k-mesh for the density and further k-points of its own for the field's response): 1.9 min on 16 vCPUs (AMD EPYC).", "pydefect, finite-size charge corrections, 10 runs: 2 to 3 s each on 4 vCPUs (AMD EPYC), summing to 25 s.", "Its runs, timed or not, include those on the perfect crystal, and the semilocal search for the defect's structures."]}}